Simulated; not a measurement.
{"formula": "SnTe", "space_group": "Pnma", "property": "surface energy and band edges", "of": {"face": "(1 0 1)", "termination": "Sn, with Sn at 1.06 Å beneath it as cut"}, "method": {"name": "r²SCAN+rVV10 on a slab, with HSE06 for the band edges that are marked so", "program": "dft", "known_error": "In our tests on ten faces, ionisation energies were on average 0.4 eV off in HSE06 and 0.8 in r²SCAN, and up to 1.1 and 1.7 too low (MgO), and seven faces' affinities 0.3 and 0.4 eV off on average, and up to 0.9 and 1.2; the surface energy is untested."}, "notes": ["Layers, chains or molecules can stay where the learned potential left them, with forces under the limit, so the outer atoms' moves are unsure.", "The cut isn't flat, but goes round some atoms.", "The cut breaks 3.4 Sn–Te (2.94 Å) bonds per nm², besides 13.7 Sn–Te (3.55 Å) contacts, for the two new faces together.", "The slab is bare and stoichiometric. A learned potential (PET-OMat) chose its cut and starting positions, from which r²SCAN+rVV10 relaxed it, with its middle held. A reconstruction may have been missed.", "The values leave out spin–orbit coupling."], "caution": "The crystal's structure or ground state is in some doubt; see the notes after the results.", "values": {"surface_energy_J_per_m2": 0.35, "ionisation_energy_eV": 4.41, "electron_affinity_eV": 4.13, "ionisation_energy_hse06_eV": 4.44, "electron_affinity_hse06_eV": 3.97, "gap_at_face_eV": 0.28, "tensile_surface_stress_averaged_over_directions_N_per_m": 0.6, "outer_atoms_move_out_from_slab_middle_A": {"Sn": -0.69}}, "measured": ["Measured on SnTe (cubic, Fm-3m): electron affinity 4.5 eV (298 K).", "Measured on SnTe (Fm-3m): electron affinity 4.2 eV (8e+20 carriers per cm³, from Al-Al2O3-SnTe junction, tunnelling)."], "structure": {"cell": {"a": 12.256, "b": 4.429, "c": 4.748}, "sites": [["Sn", "4c", 0.12, 0.25, 0.0922], ["Te", "4c", 0.358, 0.25, 0.0112]], "relaxed_in": "r²SCAN+rVV10", "starting_structure": "a calculated one from the Open Quantum Materials Database", "slab": {"atoms": 40, "thickness_A": 22.1, "surface_cell": {"a": 4.43, "b": 13.14, "gamma": 90.0}}}, "ground_state": {"method": "r²SCAN+rVV10", "program": "dft", "energy_above_hull_meV_per_atom": 13, "magnetic_order": "none"}, "notes_on_the_results": {"notes": ["The remaining notes are on the crystal's structure and ground state.", "The crystal lies 13 meV per atom above another structure of this formula, a measured one (COD 4031692) in space group Fm-3m.", "In r²SCAN+rVV10, a gap as narrow as this crystal's is often half the real one, or less."]}, "run_times": {"this_property": ["The learned potential PET-OMat, first guess at the structure, which DFT may not use (8 atoms): 9 s on 4 vCPUs (AMD EPYC).", "The learned potential PET-OMat, screening and relaxations of candidate slabs, 3 runs (at most 128 atoms): from 38 s (1 face) to 1.8 min (12 faces) on 16 vCPUs, summing to 3.3 min.", "r²SCAN+rVV10 relaxation in a fixed cell, 6 runs (cell with vacuum): from 7 s (8 atoms, 25 k-points, 5 steps) to 57 s (40 atoms, 10 k-points, 5 steps) on 16 vCPUs, summing to 3.2 min.", "r²SCAN+rVV10 single point, 6 runs: from 9 s (8 atoms, 16 k-points, cell with vacuum) to 55 s (24 atoms, 8 k-points, cell with vacuum) on 4 vCPUs (AMD EPYC), summing to 1.9 min.", "r²SCAN+rVV10 single point, 6 runs (cell with vacuum): from 11 s (16 atoms, 42 k-points) to 55 s (40 atoms, 21 k-points) on 16 vCPUs, summing to 2.8 min.", "r²SCAN+rVV10 single point with band energies, 3 runs (cell with vacuum): from 17 s (16 atoms, 42 k-points, bands at 33 k-points) to 2.5 min (40 atoms, 21 k-points, bands at 21 k-points) on 16 vCPUs, summing to 3.8 min.", "r²SCAN+rVV10 single point with band energies (8 atoms, 72 k-points, bands at 1 k-point): 10 s on 4 vCPUs (AMD EPYC).", "HSE06 single point with band energies, 3 runs (8 atoms, 72 k-points): from 34 s (bands at 8 k-points) to 43 s (bands at 10 k-points) on 16 vCPUs (AMD EPYC), summing to 1.9 min.", "HSE06 single point, 3 runs (cell with vacuum): from 95 s (8 atoms, 16 k-points) to 27 min (24 atoms, 8 k-points) on 16 vCPUs, summing to 40 min.", "Together these used 15 vCPU-hours.", "These runs were for 3 cuts of its faces together."]}}